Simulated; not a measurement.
{"formula": "Eu2Mo3O12", "space_group": "C2/c", "property": "magnetic ordering temperature, exchange couplings and magnons", "method": {"name": "r²SCAN+U (U = 5.4 eV on Eu) linear response, with a classical Monte Carlo", "program": "The DFT code and UppASD 6.0.2", "known_error": "Our tests had too few crystals with such spins to give its error."}, "notes": ["These values belong to the calculated collinear order, which may well not be the real one, and another order would have others.", "The spins are turned slightly, with all the electrons free to relax, and the energy is mapped on E = −Σ J e·e over pairs of unit vectors, so a positive J favours parallel spins.", "The response is on a k-mesh of 45 points, with 352 empty bands and a smearing of 0.05 eV.", "The Curie–Weiss temperature is much rougher than an ordering temperature, and can have the wrong sign where couplings compete.", "With the same couplings, quantum spins S would have mean-field and Curie–Weiss temperatures (S + 1)/S times as large as these classical ones.", "The model leaves out the spins' dipolar energy, which matters where they order at a few kelvin.", "With a U the couplings and magnons may still be too strong. Classical spins order too low, which can hide that in the temperature.", "The remaining notes are on the crystal's structure and ground state.", "r²SCAN puts Eu's filled 4f levels too high, which narrows the gap of a compound of divalent Eu or closes it, and its volume can be 5% too small. It also binds trivalent Eu too weakly, by about 0.6 eV for each Eu atom beyond its usual error, in our test against measurement.", "Beside the open 4f shell of trivalent Ce, Eu or Yb, the gap in r²SCAN usually opens at the 4f levels, and was 4 to 8 times too narrow in our tests on five oxides.", "r²SCAN can choose the wrong magnetic order, or give one to a crystal that really has none."], "caution": "Some of these results are doubtful; see the notes after them.", "structure": {"cell": {"a": 7.437, "b": 11.438, "c": 11.746, "beta": 108.61}, "sites": [["Eu", "8f", 0.1704, 0.1261, 0.0886], ["Mo", "4e", 0, 0.8762, 0.25], ["Mo", "8f", 0.1628, 0.3755, 0.5748], ["O", "8f", 0.0131, 0.0436, 0.8853], ["O", "8f", 0.0562, 0.291, 0.9545], ["O", "8f", 0.1243, 0.2032, 0.4013], ["O", "8f", 0.1471, 0.4741, 0.457], ["O", "8f", 0.2021, 0.45, 0.7119], ["O", "8f", 0.1993, 0.2136, 0.7807]], "relaxed_in": "r²SCAN", "starting_structure": "a measured one from the Crystallography Open Database"}, "values": {"curie_temperature_K": null}, "ground_state": {"method": "r²SCAN", "program": "dft", "energy_above_hull_meV_per_atom": 0, "magnetic_order": "ferromagnetic", "kind_of_order_is_decided_in_this_method": false}, "notes_on_the_results": {"notes": ["None of the figures below is given as a value, since its Eu has the moment of the trivalent ion, whose real orbital moment cancels its spin, so that the real crystal may lack the model's spins on Eu.", "In this calculation it is an insulator. Its spins are Eu 6.00 μB, with what they induce around them.", "The chief couplings in meV, each with the first atom's number of such neighbours: Eu–Eu +0.01 (1 at 3.92 Å), +0.07 (1 at 3.96 Å), +0.02 (1 at 5.15 Å), −0.01 (2 at 6.54 Å).", "All of one atom's couplings add up to: Eu +0.06 meV. The model fades them out between 7 and 14 Å, and each sum is of the faded ones, though the chief couplings are given whole. Couplings that aren't listed change these sums markedly.", "Cooled in UppASD, the model ends in a spiral with a period of about 10 Å, 0.04 meV per spin below this order. That gain is 55.6% of the cooled state's energy. In that state the Eu–Eu pairs at 6.51 Å that are parallel in this order have a mean cosine of −0.22, and the Eu–Eu pairs at 6.54 Å that are parallel in this order have a mean cosine of −0.97.", "In a classical Monte Carlo (UppASD) the cooled state orders at 0.19 K, against 0.49 K in mean field. That state isn't the collinear order that was calculated. Couplings from small turns may not hold so far from the calculated order, so they suggest only that turning some spins would lower it. The Curie–Weiss temperature is +0.22 K for these classical spins.", "In our tests this response put near neighbours' couplings up to about 4 meV too far in favour of the order that it started from. With couplings as weak as these, that can decide whether the order is stable, and raise its temperature and its magnons' energies and speeds.", "The remaining notes are on the crystal's structure and ground state.", "Its Eu has a moment of about 6 μB, which marks it as trivalent, or nearly so. The real trivalent ion has no moment in its ground state, since its orbital moment, which is left out here, cancels its spin. r²SCAN also puts its one empty majority-spin 4f level at or just above the Fermi level, which closes any real gap or makes it far too narrow.", "The magnetic order is undecided, since the lowest states are too close to rank with confidence."]}, "run_times": {"this_property": ["r²SCAN+U single point (34 atoms, 45 k-points, spin-polarised, light settings): 13 s on 16 vCPUs (AMD EPYC).", "r²SCAN+U single point with exchange couplings (34 atoms, 45 k-points, spin-polarised): 11 min on 16 vCPUs (AMD EPYC).", "UppASD, classical Heisenberg Monte Carlo temperature scan with the model's ground state (4 spins and 194 couplings per cell, supercells of some thousands of spins): 60 s on 16 vCPUs (AMD EPYC).", "Together these used 3.2 vCPU-hours."]}}